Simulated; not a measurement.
{"formula": "Ba2ZrS4", "space_group": "Pnma", "property": "effective masses", "method": {"name": "r²SCAN+rVV10 without spin–orbit coupling or phonons, as the bare bands' conductivity masses, averaged over each edge's carriers at 300 K", "program": "The DFT code and BoltzTraP2 26.3.1", "known_error": "In our tests against HSE06 with spin–orbit coupling, r²SCAN's mean masses were 8% off for the electrons of 12 semiconductors and 13% off for the holes of nine, which were mostly too light."}, "notes": ["A carrier's mass is the harmonic mean over directions.", "The distance to the next band is the least at one k-point, among the states within 0.1 eV of the edge.", "The remaining notes are on the crystal's structure and ground state.", "The gap in r²SCAN+rVV10 is typically 20 to 30% too narrow, by our tests."], "caution": "The crystal's structure or ground state is in some doubt; see the notes after the results.", "structure": {"cell": {"a": 9.174, "b": 7.053, "c": 12.774}, "sites": [["Ba", "4c", 0.0214, 0.25, 0.1805], ["Ba", "4c", 0.3772, 0.25, 0.9335], ["Zr", "4c", 0.2829, 0.25, 0.5727], ["S", "4c", 0.0428, 0.25, 0.9177], ["S", "4c", 0.1877, 0.25, 0.3988], ["S", "8d", 0.169, 0.5142, 0.6524]], "relaxed_in": "r²SCAN+rVV10", "starting_structure": "a guess, made by putting other elements into another crystal's structure, and relaxing or resizing it with learned potentials"}, "values": {"electron_mass_mₑ": 0.61, "electron_masses_by_direction_mₑ": {"along a": 0.51, "along c": 0.66, "along b": 0.71}, "electron_density_of_states_mass_mₑ": 0.59, "effective_density_of_conduction_states_at_300_K_per_cm3": 1.1e+19, "conduction_bottom_at": "Γ", "distance_to_the_next_conduction_band_eV": 0.37, "hole_mass_mₑ": 1.4, "hole_masses_by_direction_mₑ": {"along b": 0.67, "along c": 3.1, "along a": 4.0}, "hole_density_of_states_mass_mₑ": 2.3, "effective_density_of_valence_states_at_300_K_per_cm3": 8.7e+19, "valence_top_at": "Γ", "distance_to_the_next_valence_band_eV": 0.0}, "ground_state": {"method": "r²SCAN+rVV10", "program": "dft", "energy_above_hull_meV_per_atom": 103, "magnetic_order": "none"}, "notes_on_the_results": {"notes": ["The remaining notes are on the crystal's structure and ground state.", "The crystal lies 103 meV per atom above another structure of this formula, one from the Materials Project in space group I4/mmm."]}, "run_times": {"this_property": ["r²SCAN+rVV10 single point with band energies, 6 runs (28 atoms, 12 k-points): from 33 s (bands at 20 k-points) to 3.5 min (bands at 320 k-points) on 16 vCPUs (Intel Xeon), summing to 10 min.", "r²SCAN+rVV10 single point with band energies (28 atoms, 12 k-points, bands at 1 k-point): 20 s on 4 vCPUs (Intel Xeon).", "BoltzTraP2, band interpolation and Boltzmann transport (28 atoms, 11 bands, 318 irreducible k-points): 7 s on 4 vCPUs (Intel Xeon).", "Together these used 2.7 vCPU-hours."]}}